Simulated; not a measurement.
{"formula": "La6CoNiSn2", "space_group": "I4/mmm", "property": "Bader charges", "method": {"name": "r²SCAN, with Bader's analysis of the density", "program": "our DFT code", "known_error": "In our tests on over 100 crystals, our DFT code's and VASP's mean charges of an element differed by 0.01 e in the median, and by about 0.3 e at most, in perchlorates, where our DFT code's match a calculation with all the electrons."}, "notes": ["Sites are numbered by element in the order of the structure's list, and are given only where an element's atoms differ by 0.05 e or more.", "A Bader charge is not an oxidation state: in a salt it's usually smaller, and in an alloy it also counts how the atoms share the space.", "Our own script averages the atoms' charges, and gives any maximum of the density on a bond between two like atoms of a non-metal or metalloid to those atoms.", "Electrons between the atoms, as in an electride, count as an atom's unless the density has a maximum there.", "The values leave out spin–orbit coupling.", "The remaining notes are on the crystal's structure and ground state.", "r²SCAN puts the magnetic metals Cr, Fe and Co too low in energy beside many of their compounds, so one that has been made can seem unstable, most of all where that element is among its competing phases."], "values": {"mean_charges_e": {"La": 1.12, "Co": -1.37, "Ni": -1.4, "Sn": -1.99}, "charges_of_unlike_sites_e": {"La1": 1.18, "La2": 1.1}, "mean_basin_volumes_Å3": {"La": 26.4, "Co": 19.9, "Ni": 21.2, "Sn": 52.4}}, "structure": {"cell": {"a": 7.501, "c": 10.824}, "sites": [["La", "4e", 0, 0, 0.2672], ["La", "8h", 0.2373, 0.2373, 0], ["Co", "2a", 0, 0, 0], ["Ni", "2b", 0, 0, 0.5], ["Sn", "4d", 0, 0.5, 0.25]], "relaxed_in": "r²SCAN", "starting_structure": "a calculated one from the Alexandria database"}, "ground_state": {"method": "r²SCAN", "program": "our DFT code", "energy_above_hull_meV_per_atom": 53, "magnetic_order": "none"}, "run_times": {"this_property": ["Our DFT code, r²SCAN single point with Bader charges (10 atoms, 7×7×7 k-mesh): 33 s on 4 vCPUs (AMD EPYC)."]}}